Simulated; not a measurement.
{"kind": "a ferroelectric domain wall's energy and its barrier to moving", "material": "LiTaO₃", "phase": "the lithium niobate structure (R3c, on hexagonal axes), whose non-polar parent is R-3c", "condition": "a bulk crystal strained across its polar axis, by +3% in both directions, with c relaxed, as in a film", "wall": "180° wall on (10-10), the X wall", "method": "Plane-wave PAW DFT at 0 K, with no applied field and no zero-point energy, in our DFT code, whose builds are named with the runs below. The main method is r²SCAN+rVV10, on whose forces the structures were relaxed. The periodic cell has 170 sites and two walls, and is 26 Å long. Its first two vectors are the single domain's, and its third was free, under that domain's own stress, so that the energies are enthalpies. The two domains were joined at a plane and relaxed, from 2 starts. The learned potential PET-MAD then relaxed 15 shaken or shifted copies of one wall, and DFT tried 1 of the other forms that it found. The step is a climbing elastic band of 15 images, on which one wall moves by 1.52 Å to its next like place, everywhere at once. PET-MAD relaxed 2 starting paths, and DFT 1 of them, with steps that the potential proposed. Since the path can have several humps, each method's barrier is its highest single point among the images that lie over 60% of the way up its band, or up the main method's, less any that ties with the top. LDA and HSE06 may have a lower path of their own, or a higher point between two images. All that was done again in r²SCAN and PBEsol, each from its own relaxed crystal. The values in LDA and HSE06 are single points on the main method's structures, stretched to each one's own lattice, which tend to agree better than separate relaxations would. Our DFT code's energies are on a 2×4×1 k-mesh through Γ, where the relaxations had it shifted, at a cutoff of 540 eV (510 in HSE06). Its search for lower electronic states was on for each of those points, which were closed shells, without spin. A real wall moves far more easily, by small nuclei and with the help of heat.", "numerical_checks": "In a few early wurtzites and PbTiO₃, VASP's wall energies and barriers on the same structures lay within 3% of these. In 19 walls a search three times as wide changed no energy by over 0.1%, and lowered no barrier by over 3.4 mJ/m² (7%). In short cells of 17 wurtzites and PbTiO₃ the RPA's wall energies lay 3 to 14% over r²SCAN's, and its barriers within 9%. In AgI, CuI and CuBr its energies were 25 to 290% higher, and its barriers up to 41%. In nine fluorites its energies lay within 3%, but for the Pbca wall's, which were about 10 mJ/m² (35 to 71%) lower, and its barriers were up to 54% higher. In longer cells GaN's values moved by under 1%, and the energy and barrier of PbTiO₃'s 90° wall by 1.5 and 11%.", "series": ["The 180° wall on (10-10), the X wall, in bulk LiTaO₃ that is strained across its polar axis, changing the biaxial strain"], "lab_check": "No measured barrier or binding energy was found, nor any directly measured wall energy, so those are unchecked. The main method met all three marks on walls' structure, which were set beforehand. Across LiNbO₃'s Y wall Nb's shift changes by 55.5 pm, against an imaged 55 (1% more), and goes from −90% to +90% in 4.8 Å, against 2.6 to 5.2 (arXiv:1807.06525). The Y wall is 11% lower than the X wall, and is the one that real domains favour (as quoted in arXiv:1611.02059).", "doubts": ["Some of these results are doubtful; see the notes after them."], "wall_energy_mJ_per_m2": {"r²SCAN+rVV10": 75.5, "r²SCAN": 77.7, "PBEsol": 63.2, "LDA": 56.7, "HSE06": 73.9}, "barrier_to_one_step_mJ_per_m2": {"r²SCAN+rVV10": 7.4, "r²SCAN": 7.5, "PBEsol": 6.9, "LDA": 7.8, "HSE06": 7.0}, "agreement": "The methods agree on the sign of the wall's energy, and span 27% of the largest value. The methods agree on the sign of the barrier, and span 12% of the largest value.", "frame": "The wall lies in the xy plane, with the domain A above it and B below, and a step moves it upwards, so that B grows. From the non-polar parent, A's cations are shifted against its anions towards +x, and B's towards −x, and at a 90° wall both towards +z as well. A row is a line of atoms along x.", "in_r²SCAN+rVV10": {"single_domain": {"lattice_Å": {"a": 5.27, "c": 13.529}, "tensile_stress_GPa": {"a": 6.7, "c": 0.0}, "change_of_polarisation_as_the_wall_passes_by_Berry_phases_µC_per_cm2": 109.7}, "expansion_across_the_wall_pm": 0, "offset_of_A's_Ta_lattice_from_B's_along_x_and_y_pm": [17, 0], "width_2ξ_of_a_tanh_profile_Å": 2.7, "largest_polar_shift_along_y_in_the_wall_Å": 0.0, "rows_across_the_wall": {"columns": "element, height above the wall (Å), shift along x (Å) from the middle of its 6 oxygens, or for Li of the triangle that it passes through", "rows": ["Ta -5.3 -0.176", "Li -5.3 -0.578", "Ta -3.8 -0.166", "Li -3.8 -0.568", "Ta -2.3 -0.133", "Li -2.3 -0.514", "Ta -0.7 -0.085", "Li -0.7 -0.435", "Ta 0.8 0.086", "Li 0.8 0.437", "Ta 2.3 0.134", "Li 2.3 0.513", "Ta 3.8 0.167", "Li 3.8 0.569", "Ta 5.3 0.179", "Li 5.3 0.579"]}, "bonds_and_charges": {"about": "An ion's neighbours are the counter-ions within 1.27 times the mean of its three shortest bonds.", "in_a_domain": {"Li": {"ions_by_number_of_neighbours": {"6": 2}, "shortest_mean_longest_bond_Å": [2.112, 2.211, 2.308], "least_and_most_Bader_charge": [0.91, 0.91]}, "Ta": {"ions_by_number_of_neighbours": {"6": 2}, "shortest_mean_longest_bond_Å": [1.92, 1.996, 2.073], "least_and_most_Bader_charge": [3.04, 3.04]}, "O": {"least_and_most_Bader_charge": [-1.32, -1.32]}}, "within_2.9_Å_of_the_wall": {"O": {"least_and_most_Bader_charge": [-1.35, -1.29]}, "Li": {"ions_by_number_of_neighbours": {"6": 8}, "shortest_mean_longest_bond_Å": [2.073, 2.24, 2.464], "least_and_most_Bader_charge": [0.91, 0.91]}, "Ta": {"ions_by_number_of_neighbours": {"6": 8}, "shortest_mean_longest_bond_Å": [1.933, 1.992, 2.052], "least_and_most_Bader_charge": [3.05, 3.06]}}, "the_same_at_the_top_of_the_step": {"O": {"least_and_most_Bader_charge": [-1.34, -1.3]}, "Li": {"ions_by_number_of_neighbours": {"3": 2, "6": 4}, "shortest_mean_longest_bond_Å": [2.031, 2.199, 2.424], "least_and_most_Bader_charge": [0.91, 0.92]}, "Ta": {"ions_by_number_of_neighbours": {"6": 6}, "shortest_mean_longest_bond_Å": [1.943, 1.991, 2.045], "least_and_most_Bader_charge": [3.06, 3.06]}}}, "step": {"wall's_area_in_the_cell_Å2": 71.3, "images'_energies_meV": [0, 2, 8, 14, 21, 26, 30, 33, 33, 32, 29, 25, 20, 13, 8, 2, 0], "share_of_the_step's_dipole_by_formal_charges": [0.0, 0.06, 0.12, 0.19, 0.26, 0.32, 0.38, 0.45, 0.51, 0.58, 0.64, 0.7, 0.76, 0.83, 0.88, 0.94, 1.0], "furthest_move": "Li, by 0.86 Å", "field_that_would_tilt_every_image_below_the_start_to_first_order_MV_per_cm": 1.1}}, "in_r²SCAN": {"lattice_Å": {"a": 5.291, "c": 13.577}, "tensile_stress_GPa": {"a": 6.4, "c": 0.0}, "change_of_polarisation_as_the_wall_passes_by_Berry_phases_µC_per_cm2": 112.2, "width_2ξ_Å": 2.7}, "in_PBEsol": {"lattice_Å": {"a": 5.293, "c": 13.544}, "tensile_stress_GPa": {"a": 6.1, "c": 0.0}, "change_of_polarisation_as_the_wall_passes_by_Berry_phases_µC_per_cm2": 107.3, "width_2ξ_Å": 2.6}, "band_edges": {"about": "On the k-mesh, with the potentials lined up in the middles of the domains.", "r²SCAN+rVV10": {"gap_of_a_single_domain_eV": 4.266, "gap_of_the_cell_with_walls_eV": 3.842, "shifts_of_its_valence_and_conduction_edges_eV": [0.07, -0.35]}, "HSE06": {"gap_of_a_single_domain_eV": 5.278, "gap_of_the_cell_with_walls_eV": 4.855, "shifts_of_its_valence_and_conduction_edges_eV": [0.07, -0.35]}}, "structure_in_r²SCAN+rVV10": {"about": "The atoms within 5.5 Å of the plane where the domains were joined, in Å.", "cell": [[13.529, 0.0, 0.0], [0.0, 5.27, 0.0], [4.513, 2.635, 25.863]], "atoms": ["Li 2.765 2.562 -5.320", "Li 9.529 2.553 -5.320", "Ta -0.216 2.556 -5.332", "Ta 6.549 2.559 -5.332", "O 3.345 0.534 -5.291", "O 10.110 4.581 -5.291", "O 7.850 0.968 -5.115", "O 1.086 4.148 -5.115", "O 7.855 3.534 -4.067", "O 1.090 1.581 -4.068", "Li 11.783 -0.071 -3.796", "Li 5.018 -0.084 -3.796", "Ta 8.812 -0.079 -3.818", "Ta 2.048 -0.076 -3.818", "O 12.352 3.162 -3.777", "O 5.588 1.953 -3.777", "O 3.341 3.613 -3.595", "O 10.106 1.503 -3.595", "O 3.337 0.910 -2.542", "O 10.102 4.206 -2.542", "Li 7.309 2.560 -2.259", "Li 0.544 2.555 -2.259", "Ta 4.316 2.559 -2.285", "Ta 11.080 2.556 -2.285", "O 7.848 0.517 -2.248", "O 1.083 4.599 -2.248", "O 12.333 0.954 -2.076", "O 5.568 4.162 -2.077", "O 12.358 3.521 -1.030", "O 5.594 1.595 -1.031", "Li 2.822 -0.077 -0.784", "Li 9.586 -0.078 -0.784", "Ta -0.178 -0.076 -0.770", "Ta 6.587 -0.079 -0.771", "O 3.265 3.168 -0.759", "O 10.030 1.949 -0.759", "O 7.765 3.596 -0.508", "O 1.000 1.521 -0.508", "O 7.763 0.961 0.507", "O 0.998 4.156 0.507", "Li 12.707 2.557 0.783", "Li 5.943 2.557 0.784", "Ta 8.941 2.556 0.771", "Ta 2.177 2.559 0.770", "O 12.262 0.533 0.758", "O 5.498 4.584 0.758", "O 3.170 0.886 1.029", "O 9.934 4.230 1.029", "O 3.195 3.590 2.075", "O 9.960 1.527 2.075", "Li 8.219 5.196 2.258", "Li 1.455 5.189 2.259", "Ta 4.448 5.191 2.285", "Ta 11.213 5.193 2.284", "O 7.680 3.152 2.247", "O 0.916 1.964 2.247", "O 12.191 3.545 2.541", "O 5.426 1.571 2.542", "O 12.186 0.978 3.593", "O 5.421 4.138 3.594", "Li 3.746 2.565 3.797", "Li 10.511 2.549 3.798", "Ta 13.481 2.559 3.818", "Ta 6.717 2.556 3.818", "O 3.176 0.528 3.775", "O 9.941 4.588 3.775", "O 7.674 0.900 4.065", "O 0.909 4.216 4.065", "O 7.676 3.605 5.114", "O 0.912 1.510 5.114", "Li 12.762 5.198 5.318", "Li 5.998 5.187 5.319", "Ta 8.982 5.196 5.330", "Ta 2.217 5.189 5.330", "O 12.183 3.168 5.293", "O 5.419 1.947 5.293"]}, "notes_on_the_results": {"doubts": ["In r²SCAN+rVV10: The cell's two walls aren't alike, so the energy rests on their mean, while the step is one's."]}, "run_times": ["r²SCAN+rVV10 relaxation of the unit cell in our DFT code, with starts or steps proposed by the learned potential PET-MAD, and its Berry phases, 2 runs (10 atoms): 64 to 74 s each on 8 vCPUs (AMD EPYC).", "r²SCAN+rVV10 relaxations and elastic bands of a clean wall in our DFT code, with starts or steps proposed by the learned potential PET-MAD (170 atoms): 1,855 s on 16 vCPUs (AMD EPYC).", "r²SCAN+rVV10 elastic band in our DFT code, repeated with more images, with starts or steps proposed by the learned potential PET-MAD (170 atoms): 6,128 s on 16 vCPUs (Intel Xeon).", "r²SCAN+rVV10 single points in our DFT code, with a search for lower electronic states (170 atoms): 6,045 s on 16 vCPUs (Intel Xeon).", "LDA relaxation of the unit cell in our DFT code, with starts or steps proposed by the learned potential PET-MAD, and its Berry phases, 2 runs (10 atoms): 52 to 71 s each on 8 vCPUs (AMD EPYC).", "LDA single points in our DFT code, with a search for lower electronic states (170 atoms): 496 s on 16 vCPUs (AMD EPYC).", "HSE06 relaxation of the unit cell in our DFT code, with starts or steps proposed by the learned potential PET-MAD, 2 runs (10 atoms): 95 s each on 8 vCPUs (AMD EPYC).", "HSE06 single points in our DFT code, with a search for lower electronic states (170 atoms): 331 s on one H100.", "r²SCAN relaxation of the unit cell in our DFT code, with starts or steps proposed by the learned potential PET-MAD, and its Berry phases, 2 runs (10 atoms): 74 to 80 s each on 8 vCPUs (AMD EPYC).", "r²SCAN relaxations and elastic bands of a clean wall in our DFT code, with starts or steps proposed by the learned potential PET-MAD (170 atoms): 2,333 s on 16 vCPUs (AMD EPYC).", "r²SCAN elastic band in our DFT code, repeated with more images, with starts or steps proposed by the learned potential PET-MAD (170 atoms): 2,146 s on 16 vCPUs (AMD EPYC).", "r²SCAN single points in our DFT code, with a search for lower electronic states (170 atoms): 3,089 s on 16 vCPUs (Intel Xeon).", "PBEsol relaxation of the unit cell in our DFT code, with starts or steps proposed by the learned potential PET-MAD, and its Berry phases, 2 runs (10 atoms): 60 to 84 s each on 8 vCPUs (AMD EPYC).", "PBEsol relaxations and elastic bands of a clean wall in our DFT code, with starts or steps proposed by the learned potential PET-MAD (170 atoms): 1,636 s on 16 vCPUs (AMD EPYC).", "PBEsol elastic band in our DFT code, repeated with more images, with starts or steps proposed by the learned potential PET-MAD (170 atoms): 1,696 s on 16 vCPUs (Intel Xeon).", "PBEsol single points in our DFT code, with a search for lower electronic states (170 atoms): 851 s on 16 vCPUs (Intel Xeon)."]}